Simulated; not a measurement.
{"formula": "Hf3N", "space_group": "P6_322", "property": "optical response and colour of a metal", "method": {"name": "r²SCAN", "program": "dft", "known_error": "In our tests on 21 metals, its reflectance near 633 nm missed the measured one by 4 percentage points in the median, but by 19 to 28 in copper, TiN and AuAl₂, and in an earlier test by 38 in VN."}, "notes": ["The spectrum is that of independent particles, without local fields or spin–orbit coupling. The free electrons' damping isn't calculated, but taken as 0.1 eV. The transitions between bands are smeared by 0.1 eV, and their lifetimes, which would smooth peaks and dips, are left out.", "A reflectance is a flat surface's at normal incidence, and the colour is that of its mirror reflection in daylight. They and ε are means over polarisations. The film is free-standing and has that mean ε, and the sunlight is AM1.5G. The sphere is far smaller than the wavelength, and a value for a range is a mean over photon energy. The dip is the lowest clear local minimum from 390 to 750 nm, and its place is only rough.", "The lowest plasmon is taken as the first energy at which ε₁ rises through zero with an ε₂ under 2, or under 5 if that zero is sharp. The strongest peak of energy loss can lie far higher. Over 8 eV ε₁ often grazes zero, so the plasmon can be many eV wide, and another zero could have counted. Its energy hasn't been tested against measurement."], "values": {"unscreened_plasma_energy_of_free_electrons_eV": 2.08, "least_unscreened_plasma_energy_over_polarisations_eV": 1.44, "polarisation_of_plasmon_and_onset": "along c", "lowest_plasmon_eV": 16.69, "interband_onset_eV": null, "reflectance_percent": {"450 nm": 46, "550 nm": 44, "633 nm": 49, "650 nm": 50}, "permittivity_at_633_nm": {"ε1": 1.4, "ε2": 16}, "dip_in_reflectance": {"wavelength_nm": 570, "reflectance_percent": 43}, "interband_ε2": {"0.5 eV": 30, "0.75 eV": 52, "1 eV": 38, "1.25 eV": 30, "1.5 eV": 25, "2 eV": 16, "3 eV": 14, "5 eV": 6.4}, "colour_CIELAB": {"L*": 73, "a*": 1, "b*": -2, "C*": 2}, "sunlight_absorbed_by_an_opaque_piece_percent": 47, "daylight_through_a_10_nm_film_percent": 29, "width_of_hyperbolic_range_eV": 0.0, "absorption_of_a_small_sphere_in_water_um2_per_um3": {"400 to 700 nm": 15, "700 to 1350 nm": 5.3}, "mean_interband_ε2_from_800_to_2500_nm": 37}, "structure": {"cell": {"a": 5.562, "c": 5.187}, "sites": [["Hf", "6g", 0.3464, 0, 0], ["N", "2c", "1/3", "2/3", 0.25]], "relaxed_in": "r²SCAN", "starting_structure": "a calculated one from the Alexandria database"}, "ground_state": {"method": "r²SCAN", "program": "dft", "energy_above_hull_meV_per_atom": 0, "magnetic_order": "none"}, "notes_on_the_results": {"notes": ["The free electrons' plasma energy is 2.08 eV (1.4 across c and 3.0 along c). The plasmon is given for light polarised along c, where the crystal conducts best. That polarisation's ε₁ first rises through zero at 0.40 eV, but with an ε₂ of 25 that is too damped to count as a plasmon. The lowest zero that is sharp, or has little loss, is the plasmon at 16.69 eV.", "Up to 8 eV, the mean ε₂ of the transitions between bands has local peaks of 52 at 0.8 eV and 8.7 at 6.8 eV. For light polarised along c, the ε₂ of the transitions between bands is already over 1 at 0.3 eV, the lowest energy that is looked at, so no onset is given. A clear window, in which it stays under 1 just above the plasmon, is looked for only where the plasmon lies under 5 eV.", "At 633 nm, depending on the polarisation, it reflects 48% across c and 51% along c, a contrast of 3 points.", "The absorption of a small sphere of it in water has no strong, clear peak between 0.5 and 5 eV, but rises to 53 μm² per μm³ by 5 eV. The sphere's plasmon needs ε₁ near −3.5 and a small ε₂.", "From 7.00 eV to 7.45 eV, ε₁ is negative for one polarisation and positive for another, and that is the widest of several such stretches. But to count as hyperbolic it has to be larger in size than ε₂ in both, and no such range is 0.05 eV wide. Within that stretch it comes nearest at 7.12 eV, where ε is 0.26 + 7.6i across c and −0.78 + 8.5i along c."]}, "run_times": {"this_property": ["r²SCAN single point with independent-particle optics (8 atoms, 576 k-points, 72 empty bands): 31 min on 4 vCPUs (AMD EPYC)."]}}